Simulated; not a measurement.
{"formula": "CsRh(HF2)F4", "space_group": "P-1", "property": "relaxed structure and formation energy", "method": {"name": "r²SCAN", "program": "dft", "known_error": "On oxides and halides in our tests, it missed measured formation enthalpies by 0.07 eV per atom and volumes by 1% on average. Its competing phases and elements may have used any of our builds. Put on one zero, their energies agreed within 0.13 meV per atom in nine of ten, but about one magnetic run in fifty ended in another state."}, "notes": ["A learned potential took the relaxation's first steps, and DFT finished it. No distortion of lower symmetry was looked for, except any that an order of spins or orbitals brings, so the crystal may be unstable against one.", "The hull is built from a list of measured and predicted phases of these elements, in the same method. Most of those were relaxed by a learned potential and then loosely by DFT, which in a few left the potential's cell as it was.", "In our tests the cohesive energies of 22 transition metals missed by 0.4 eV per atom on average, and a compound carries its elements' errors in proportion.", "A label such as F1 counts that element's sites, in the structure's order.", "The formation energy is relative to bcc Cs, fcc Rh, H₂ molecules and F₂ molecules.", "Our list of phases has no other structure of this formula, so none was compared.", "The calculation leaves out spin–orbit coupling, which is strong on Rh, and can change or remove the moments, and with them the order and any gap.", "r²SCAN can choose the wrong magnetic order, or give one to a crystal that really has none."], "caution": "Some of these results are doubtful; see the notes after them.", "values": {"formation_energy_eV_per_atom": -2.075, "energy_above_hull_meV_per_atom": 15, "cohesive_energy_eV_per_atom": 3.6, "band_gap_eV": 0.84, "gap_is_direct": true, "least_direct_gap_eV": 0.84, "density_g_per_cm3": 4.09, "volume_Å3_per_atom": 15.83, "magnetic_order": "ferromagnetic", "kind_of_order_is_decided_in_this_method": false, "net_moment_μB_per_formula_unit": 1.0, "dimensions_of_bonding": 3, "is_polar": false, "nearest_neighbours_Å": {"H–F": 1.14, "Rh–F": 1.89, "Cs–F": 2.98}, "neighbours": {"Cs": "12 F at 2.98 to 3.53 Å [2 more F at 3.68 Å]", "Rh": "6 F (4 at 1.89 and 2 at 1.99 Å) [RhF₆ octahedron, angles 86 to 94°]", "H": "2 F at 1.14 Å (180° apart)", "F1": "1 Rh at 1.89 Å and 2 Cs at 2.98 and 3.30 Å", "F2": "1 Rh at 1.89 Å and 2 Cs at 3.20 and 3.32 Å", "F3": "1 H at 1.14 Å, 1 Rh at 1.99 Å and 2 Cs at 3.26 and 3.53 Å"}, "lowest_mixture_of_other_formulas": [{"formula": "Cs2RhH4F10", "space_group": "P2_1/c", "share_of_atoms": 0.472, "formation_energy_eV_per_atom": -2.106, "structure_is_by_analogy": true}, {"formula": "CsRhF6", "space_group": "R-3", "share_of_atoms": 0.222, "formation_energy_eV_per_atom": -2.086, "structure_is_by_analogy": true}, {"formula": "CsRhF5", "space_group": "P2_12_12_1", "share_of_atoms": 0.194, "formation_energy_eV_per_atom": -2.215, "structure_is_by_analogy": true}, {"formula": "RhF3", "space_group": "R-3c", "share_of_atoms": 0.111, "formation_energy_eV_per_atom": -1.811, "structure_is_from": "the Materials Project"}], "energy_above_that_mixture_meV_per_atom": 15}, "structure": {"cell": {"a": 5.226, "b": 5.166, "c": 5.503, "alpha": 88.29, "beta": 97.34, "gamma": 104.75}, "sites": [["Cs", "1a", 0, 0, 0], ["Rh", "1h", 0.5, 0.5, 0.5], ["H", "1f", -0.5, 0, 0.5], ["F", "2i", 0.1561, 0.2908, 0.5438], ["F", "2i", 0.3642, 0.6024, 0.1862], ["F", "2i", 0.4406, 0.8294, 0.6347]], "relaxed_in": "r²SCAN", "before_relaxation": {"source": "a calculated one from the Alexandria database", "space_group": "P-1", "cell": {"a": 4.861, "b": 5.176, "c": 6.393, "alpha": 92.86, "beta": 92.07, "gamma": 111.75}, "sites": [["Cs", "1a", 0, 0, 0], ["Rh", "1h", 0.5, 0.5, 0.5], ["H", "1b", 0, 0, 0.5], ["F", "2i", 0.0942, 0.23, 0.5621], ["F", "2i", 0.3437, 0.5957, 0.2458], ["F", "2i", 0.4375, 0.7876, 0.6721]]}}, "notes_on_the_results": {"notes": ["Another state ties with parallel spins, which are shown by convention.", "The lowest orders that were compared lie within 1 meV per magnetic atom of each other, so in this method the crystal would order only below about 10 K, if at all, unless other pairs of spins couple more strongly.", "The crystal's relaxation moved far from the starting structure.", "The magnetic order is undecided, since the lowest states are too close to rank with confidence.", "The gap depends on the order: in r²SCAN and on the same k-points, another state, with opposed spins and no net moment, has a gap that is 0.09 eV wider.", "The band gap is direct, at the zone-boundary point k = (0.5, 0, −0.5). Both edges of the gap belong to the minority spin. The valence bands are as high at the zone-boundary point k = (0.5, 0, 0), to within 0.01 eV. Here k is in the reciprocal axes of the conventional cell.", "Without a U, the gap in r²SCAN of a compound with moments on an open d shell can be several times too narrow."]}, "run_times": {"relaxation_and_ground_state": ["The learned potential PET-MAD, first guess at the structure, which DFT may not use (9 atoms): 11 s on 4 vCPUs (Intel Xeon).", "r²SCAN single point, 7 runs (9 atoms): from 8 s (90 k-points, light settings) to 18 s (96 k-points, spin-polarised, light settings) on 4 vCPUs (Intel Xeon), summing to 97 s.", "r²SCAN single point, 18 runs (spin-polarised): from 4 s (18 atoms, 72 k-points, light settings) to 21 s (9 atoms, 280 k-points) on 16 vCPUs, summing to 3.3 min.", "r²SCAN relaxation, 2 runs (9 atoms, 144 k-points, spin-polarised): 10 s (2 steps) and 58 s (23 steps) on 16 vCPUs (Intel Xeon).", "r²SCAN single point with band energies, 2 runs (9 atoms, 320 k-points, spin-polarised): 17 s (bands at 69 k-points) and 35 s (bands at 455 k-points) on 16 vCPUs (Intel Xeon).", "Together these used 91 vCPU-minutes."]}}